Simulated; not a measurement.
{"formula": "Ba3Ga5", "space_group": "P6_3/mmc", "property": "Bader charges", "method": {"name": "r²SCAN, with Bader's analysis of the density", "program": "our DFT code", "known_error": "In our tests on over 100 crystals, our DFT code's and VASP's mean charges of an element differed by 0.01 e in the median, and by about 0.3 e at most, in perchlorates, where our DFT code's match a calculation with all the electrons."}, "notes": ["Sites are numbered by element in the order of the structure's list, and are given only where an element's atoms differ by 0.05 e or more.", "A Bader charge is not an oxidation state: in a salt it's usually smaller, and in an alloy it also counts how the atoms share the space.", "Our own script averages the atoms' charges, and gives any maximum of the density on a bond between two like atoms of a non-metal or metalloid to those atoms.", "Electrons between the atoms, as in an electride, count as an atom's unless the density has a maximum there."], "caution": "The crystal's structure or ground state is in some doubt; see the notes after the results.", "values": {"mean_charges_e": {"Ba": 1.08, "Ga": -0.65}, "charges_of_unlike_sites_e": {"Ba1": 1.12, "Ba2": 1.06, "Ga1": -0.81, "Ga2": -0.54}, "mean_basin_volumes_Å3": {"Ba": 29.7, "Ga": 26.5}}, "structure": {"cell": {"a": 6.113, "c": 13.705}, "sites": [["Ba", "2a", 0, 0, 0], ["Ba", "4f", "1/3", "2/3", 0.1221], ["Ga", "4f", "1/3", "2/3", 0.6266], ["Ga", "6h", 0.8583, 0.7166, 0.25]], "relaxed_in": "r²SCAN", "starting_structure": "a calculated one, made by putting other elements into a structure from the Materials Project or the Crystallography Open Database and relaxing it with the learned potential PET-OMat"}, "ground_state": {"method": "r²SCAN", "program": "our DFT code", "energy_above_hull_meV_per_atom": 40, "magnetic_order": "none"}, "notes_on_the_results": {"notes": ["The remaining notes are on the crystal's structure and ground state.", "Learned potentials relaxed some other structures of this formula and put them higher, and DFT didn't calculate them, so one may still be lower."]}, "run_times": {"this_property": ["Our DFT code, r²SCAN single point with Bader charges (16 atoms, 256 k-points): 41 s on 4 vCPUs (AMD EPYC)."]}}